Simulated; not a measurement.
{"formula": "Sr3OsO6", "space_group": "P-1", "property": "surface energy and work function", "of": {"face": "(1 0 0)", "terminations": ["O, with 2 Sr at 0.19 Å beneath it as cut", "O, with O at 0.19 Å and SrOs at 0.29 Å beneath it as cut"]}, "method": {"name": "r²SCAN on a slab", "program": "dft", "known_error": "In our r²SCAN tests on four faces of Fe and Ni, work functions were 0.25 to 1.0 eV too low, and Fe's mean surface energy matched measurement; other magnets' are untested."}, "notes": ["The slab was started in the crystal's magnetic order, and no other was tried at the face.", "The surface stress is rough: in our test on one face of a metal, it went from 0.8 to 1.9 N/m with the mesh and the thickness.", "The moments are sizes, for each element's outermost atoms, however deep those lie. Each is within a sphere whose radius is about 0.4 of its atom's shortest bond, so a change in that bond at the face changes the value by that alone.", "The slab's two sides differ, so its energy and stress are their means, and any pair of numbers is in the order of the terminations.", "The slab is bare and stoichiometric. A learned potential (PET-OMat) chose its cut and starting positions, from which r²SCAN relaxed it, with its middle held. A reconstruction may have been missed, and no other thickness was tried.", "The values leave out spin–orbit coupling.", "The remaining notes are on the crystal's structure and ground state.", "Without a U, r²SCAN can turn an insulating oxide or halide with moments into a metal.", "The magnetic orders were compared without spin–orbit coupling, which is strong on Os, and can change which is lowest.", "r²SCAN can give a metal moments that are too large, or that the real one lacks, and can choose the wrong order."], "caution": "Some of these results are doubtful; see the notes after them.", "values": {"mean_surface_energy_J_per_m2": 0.93, "work_function_eV": [3.18, 3.24], "mean_tensile_surface_stress_averaged_over_directions_N_per_m": 0.1, "outer_atoms_move_out_from_slab_middle_A": [{"O": 0.01}, {"O": 0.77}], "moment_within_spheres_of_topmost_atoms_μB": [{"Os": 0.88}, {"Os": 0.05}], "their_moment_within_spheres_in_the_crystal_μB": [{"Os": 0.86}, {"Os": 0.86}]}, "structure": {"cell": {"a": 5.825, "b": 5.846, "c": 5.914, "alpha": 90.05, "beta": 118.63, "gamma": 119.01}, "sites": [["Sr", "1a", 0, 0, 0], ["Sr", "2i", 0.4953, 0.2598, 0.7248], ["Os", "1g", 0, 0.5, 0.5], ["O", "2i", 0.0238, 0.7999, 0.362], ["O", "2i", 0.0687, 0.6798, 0.816], ["O", "2i", 0.4542, 0.6741, 0.6787]], "relaxed_in": "r²SCAN", "starting_structure": "a calculated one from the Open Quantum Materials Database", "slab": {"atoms": 40, "thickness_A": 17.0, "surface_cell": {"a": 5.85, "b": 5.91, "gamma": 90.1}}}, "ground_state": {"method": "r²SCAN", "program": "dft", "energy_above_hull_meV_per_atom": 30, "magnetic_order": "antiferromagnetic"}, "notes_on_the_results": {"notes": ["Those differ slightly, which adds to the error of any difference between the runs, and can by itself fail a check.", "Relaxing moves O atoms by up to 1.3 Å, so the values are of a face that has rearranged, and may no longer end as it was cut.", "The cut breaks 14.5 Sr–O (2.38 to 2.79 Å) and 2.9 Os–O (1.96 Å) bonds per nm², besides 8.7 Sr–O (3.25 to 3.49 Å) contacts, for the two new faces together.", "The remaining notes are on the crystal's structure and ground state.", "The crystal lies 30 meV per atom above another structure of this formula, one built by analogy with a form of Sr₃TeO₆, in space group P-1 too but with its atoms arranged differently.", "Spin–orbit coupling takes the ground state's density of states at the Fermi level from 0.20 to 0.01 per eV per atom."]}, "run_times": {"this_property": ["The learned potential PET-OMat, first guess at the structure, which DFT may not use (20 atoms): 12 s on 4 vCPUs (AMD EPYC).", "The learned potential PET-OMat, screening and relaxations of candidate slabs, 3 runs (at most 96 atoms): from 2.0 min (1 face) to 9.6 min (12 faces) on 16 vCPUs (AMD EPYC), summing to 14 min.", "r²SCAN relaxation in a fixed cell, 5 runs (spin-polarised, cell with vacuum): from 5.7 min (40 atoms, 49 k-points, 7 steps) to 9.0 min (80 atoms, 25 k-points, 9 steps) on 16 vCPUs (AMD EPYC), summing to 34 min.", "r²SCAN single point, 9 runs (spin-polarised): from 82 s (20 atoms, 840 k-points) to 9.8 min (80 atoms, 49 k-points, cell with vacuum) on 16 vCPUs (AMD EPYC), summing to 46 min.", "r²SCAN relaxation in a fixed cell, 2 runs (60 atoms, 28 k-points, spin-polarised, cell with vacuum): 55 min (7 steps) and 98 min (12 steps) on 16 vCPUs (AMD EPYC).", "r²SCAN single point, 2 runs (60 atoms, 60 k-points, spin-polarised, cell with vacuum): 52 to 55 min each on 16 vCPUs (AMD EPYC).", "Together these used 94 vCPU-hours.", "These runs were for 7 cuts of its faces together."]}}